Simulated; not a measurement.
{"formula": "HgSnAs2", "space_group": "I-42d", "property": "optical response and colour of a metal", "method": {"name": "r²SCAN+rVV10", "program": "dft", "known_error": "In our tests on 21 metals, its reflectance near 633 nm missed the measured one by 4 percentage points in the median, but by 19 to 28 in copper, TiN and AuAl₂, and in an earlier test by 38 in VN."}, "notes": ["The spectrum is that of independent particles, without local fields or spin–orbit coupling. The free electrons' damping isn't calculated, but taken as 0.1 eV. The transitions between bands are smeared by 0.1 eV, and their lifetimes, which would smooth peaks and dips, are left out.", "A reflectance is a flat surface's at normal incidence, and the colour is that of its mirror reflection in daylight. They and ε are means over polarisations. The film is free-standing and has that mean ε, and the sunlight is AM1.5G. The sphere is far smaller than the wavelength, and a value for a range is a mean over photon energy. The dip is the lowest clear local minimum from 390 to 750 nm, and its place is only rough."], "caution": "Some of these results are doubtful; see the notes after them.", "structure": {"cell": {"a": 6.12, "c": 11.998}, "sites": [["Hg", "4a", 0, 0, 0], ["Sn", "4b", 0, 0, 0.5], ["As", "8d", 0.2527, 0.25, 0.125]], "relaxed_in": "r²SCAN+rVV10", "starting_structure": "a calculated one, made by putting other elements into a structure from the Materials Project or the Crystallography Open Database and relaxing it with the learned potential PET-OMat"}, "values": {"unscreened_plasma_energy_of_free_electrons_eV": null, "polarisation_of_plasmon_and_onset": "none, as they are those of the mean ε", "lowest_plasmon_eV": null, "interband_onset_eV": null, "reflectance_percent": {"450 nm": 37, "550 nm": 36, "633 nm": 40, "650 nm": 42}, "permittivity_at_633_nm": {"ε1": 6.6, "ε2": 13}, "dip_in_reflectance": {"wavelength_nm": 550, "reflectance_percent": 36}, "interband_ε2": {"0.5 eV": 5.7, "0.75 eV": 6.1, "1 eV": 7.7, "1.25 eV": 14, "1.5 eV": 19, "2 eV": 12, "3 eV": 12, "5 eV": 10}, "colour_CIELAB": {"L*": 67, "a*": 3, "b*": -1, "C*": 3}, "sunlight_absorbed_by_an_opaque_piece_percent": 58, "daylight_through_a_10_nm_film_percent": 38, "width_of_hyperbolic_range_eV": 0.0, "absorption_of_a_small_sphere_in_water_um2_per_um3": {"400 to 700 nm": 11, "700 to 1350 nm": 3.5}, "mean_interband_ε2_from_800_to_2500_nm": 10}, "ground_state": {"method": "r²SCAN+rVV10", "program": "dft", "energy_above_hull_meV_per_atom": 18, "magnetic_order": "none"}, "notes_on_the_results": {"notes": ["In this method it is a semimetal, whose few free carriers depend on how the Fermi level is smeared. Their plasma energy comes out about 0.2 eV, which is too rough to count as a value, and the plasmon gets none either.", "Up to 8 eV, the mean ε₂ of the transitions between bands has local peaks of 19 at 1.5 eV and 16 at 3.9 eV. It is already over 1 at 0.3 eV, the lowest energy that is looked at, so no onset is given.", "At 633 nm, depending on the polarisation, it reflects 42% across c and 38% along c, a contrast of 4 points.", "The absorption of a small sphere of it in water has no strong, clear peak between 0.5 and 5 eV, but rises to 52 μm² per μm³ by 5 eV. The sphere's plasmon needs ε₁ near −3.5 and a small ε₂.", "From 3.97 eV to 4.32 eV, ε₁ is negative for one polarisation and positive for another, and that is the widest of several such stretches. But to count as hyperbolic it has to be larger in size than ε₂ in both, and no such range is 0.05 eV wide. Within that stretch it comes nearest at 4.16 eV, where ε is 1.2 + 15i across c and −0.67 + 12i along c.", "The remaining notes are on the crystal's structure and ground state.", "The ground state's bands, in r²SCAN+rVV10, touch or overlap only slightly, and that functional can close a real gap."]}, "run_times": {"this_property": ["r²SCAN+rVV10 single point with independent-particle optics (8 atoms, 147 k-points, 62 empty bands): 13 min on 4 vCPUs (AMD EPYC)."]}}